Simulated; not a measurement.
{"material": "amorphous SiO₂/largely crystalline HfO₂ with an oxide layer of 75% In and 25% Mg", "family": "dipole layers between amorphous silica and largely crystalline hafnia", "design": {"dopant": "Mg", "codopant": "In", "share": 75}, "added_cations_1e14_per_cm2": {"In": 5.44, "Mg": 1.81}, "method": "Learned potentials made this structure. NEP89 quenched the two films, and PET-MAD relaxed them, and then, with every mass set to 25 u, melted the middle of the stack at 5000 K, held it at 3200 K for 4.5 ps, cooled it to 1400 K in 9 ps and then to 100 K, and relaxed it. r²SCAN at 500 eV (PAW, Γ point, dipole correction) then relaxed it for up to 12 steps, towards 0.12 eV/Å. Atoms tagged 0 stayed where the potentials put them, and those tagged 2 moved as one body. The undoped stacks' and crystalline oxides' values were calculated beforehand in the DFT code, with the same PAW files. A threshold shift is the vacuum step of a blank, which is the same stack with a layer of HfO₂, less this stack's.", "check_against_measurements": "This method missed its check: for six elements, differences between mean shifts were 0.32 V off, where 0.25 was allowed and predicting no change gives 0.44. That supports a large change's direction, and not its size. The other quantities are unchecked. No measured shift was compared for In.", "limits": "There is no silicon channel, gate metal or fixed charge, and the layer was put at the interface by hand. The potentials have no explicit long-range electrostatics. PET-MAD's energies favour large dipoles more than r²SCAN's do, so it probably exaggerates differences between layers. The slab's free faces can set its gap. The melt's height is fixed by an assumed volume for each oxide, which the added thickness mostly repeats.", "note": "This is one small glass. Its step scatters from glass to glass by 0.6 to 1.2 V, depending on the layer, so only the mean of many is a prediction. A state's shares are as the DFT code divides it among the atoms, and another division would give other shares.", "zero_of_the_shifts": "The blank only adds HfO₂ to HfO₂, which should shift nothing, yet its vacuum step lies 0.26 ± 0.05 V from that of the stack with no layer, for an unknown cause. So the zero of these shifts is unsure by about that much, and those from the blank were mostly more negative than the measured ones.", "threshold_shift_of_all_cells_V": {"mean": -0.276, "standard_error": 0.065, "cells": 128, "mean_from_the_stack_with_no_layer": -0.012}, "r2SCAN": {"vacuum_step_hafnia_less_silica_eV": -0.304, "slab_gap_eV": 2.73, "highest_filled_state_shares": {"O": 0.96, "Si": 0.0, "Hf": 0.04, "In": 0.0, "Mg": 0.0}, "lowest_empty_state_shares": {"O": 0.53, "Si": 0.03, "Hf": 0.07, "In": 0.35, "Mg": 0.02}, "threshold_shift_V": -1.336, "largest_force_left_eV_per_angstrom": 0.108, "dopants": {"In": {"effective_coordination_number": 4.55, "oxygen_bond_angstrom": 2.114, "share_of_its_oxygens_on_Si": 0.35, "share_of_its_oxygens_on_Hf": 0.7}, "Mg": {"effective_coordination_number": 3.66, "oxygen_bond_angstrom": 1.984, "share_of_its_oxygens_on_Si": 0.5, "share_of_its_oxygens_on_Hf": 0.5}}, "Si_O_Si_bridges": 40, "oxygens_on_one_Si": 15, "O_O_bonds": 0}, "HSE06_on_that_structure": {"vacuum_step_hafnia_less_silica_eV": -0.377, "slab_gap_eV": 3.783}, "structure_from_the_learned_potentials": {"cell_angstrom": [10.5, 10.5, 29.0], "elements": "O O Si O Si O Si O O O O Si O Si O O Si O O O O O O Si O O O O Si O O O Si Si Si O O Si O O Si O Si O O Si Si O O Si O Si Si O Si Si O O O O O O O O O O O Si O O Si Si O O Hf Hf O O O Hf Hf O O O O Hf Hf O Hf O Hf Hf O O O O O O O Hf Hf O O O O O O O O O Hf Hf O O O Hf Hf O O Hf O Hf O O O O Hf O Hf Hf O Hf Hf O O O O O Hf O Hf O O O O O O In O O O In Mg O O In In O In O Mg In O", "tags": "0000110011101101010100000011000010000101101100111010111101000110010010101112212211121221222121112122111121111221121212222122211122211222121212211111111111111111111", "positions_angstrom": [[2.664, 7.051, 7.67], [5.564, 3.476, 8.142], [6.219, 0.589, 7.172], [2.446, 10.055, 9.082], [5.792, 2.954, 11.652], [7.328, 9.849, 10.323], [6.163, 3.412, 6.641], [1.375, 8.033, 5.638], [6.637, 8.684, 12.614], [7.122, 7.139, 10.447], [5.845, 8.598, 18.016], [8.824, 4.387, 7.459], [2.916, 5.135, 11.72], [9.583, 3.594, 18.602], [7.292, 1.156, 8.284], [0.326, 6.66, 12.263], [5.41, 6.345, 6.148], [3.869, 7.062, 10.078], [6.736, 7.254, 5.839], [0.224, 0.075, 10.288], [0.376, 8.959, 7.889], [8.032, 5.595, 8.139], [9.531, 3.603, 8.7], [0.558, 3.048, 8.722], [3.46, 4.846, 8.72], [6.916, 9.828, 6.437], [6.98, 3.673, 12.418], [6.257, 1.536, 10.929], [0.179, 8.973, 6.291], [4.008, 6.889, 5.454], [3.392, 2.081, 8.742], [5.607, 4.732, 5.824], [10.485, 5.791, 13.594], [7.649, 8.38, 6.629], [3.836, 6.4, 8.598], [9.908, 4.815, 6.319], [5.872, 1.86, 6.175], [7.477, 8.524, 11.261], [5.21, 6.528, 7.746], [1.04, 8.213, 10.354], [10.276, 1.519, 10.896], [7.77, 8.082, 8.24], [3.416, 6.597, 11.544], [9.582, 6.663, 9.824], [9.162, 8.438, 5.992], [3.307, 0.58, 8.12], [8.103, 6.817, 9.171], [10.212, 1.813, 12.463], [8.926, 5.252, 13.661], [0.934, 4.253, 6.213], [4.553, 2.608, 12.751], [4.21, 3.451, 9.006], [7.4, 0.926, 9.923], [6.819, 9.986, 15.33], [0.969, 9.491, 9.339], [4.241, 1.47, 13.945], [0.987, 2.714, 5.592], [4.839, 3.63, 10.504], [1.383, 4.032, 7.743], [1.86, 5.415, 5.58], [4.829, 0.07, 7.868], [0.812, 2.676, 10.271], [8.763, 1.651, 10.339], [2.594, 0.757, 6.665], [7.766, 3.491, 6.66], [0.637, 4.314, 13.378], [0.278, 0.039, 5.784], [2.464, 6.873, 6.05], [3.656, 7.542, 12.724], [0.528, 1.597, 7.973], [10.248, 7.508, 11.04], [1.073, 1.298, 6.443], [8.25, 6.836, 16.169], [2.606, 7.076, 19.679], [6.444, 5.094, 19.354], [2.404, 8.559, 23.126], [0.934, 8.562, 21.732], [7.68, 3.554, 15.364], [8.905, 8.57, 21.525], [2.406, 1.557, 23.125], [7.094, 8.589, 19.672], [10.418, 10.102, 19.751], [5.687, 3.276, 19.946], [1.259, 10.31, 23.546], [8.04, 3.998, 18.825], [2.406, 5.055, 23.123], [10.322, 3.308, 22.01], [2.683, 3.282, 19.698], [7.659, 5.06, 23.11], [3.704, 6.808, 23.495], [5.068, 6.809, 22.02], [2.778, 1.523, 18.859], [3.702, 10.308, 23.5], [9.81, 2.087, 18.142], [7.778, 6.678, 19.32], [10.181, 10.243, 16.475], [8.905, 1.559, 21.528], [3.0, 4.728, 15.183], [0.937, 5.058, 21.727], [5.066, 10.309, 22.022], [1.896, 5.066, 19.721], [5.073, 1.955, 15.253], [2.565, 9.845, 19.033], [5.344, 6.953, 19.944], [3.651, 8.563, 21.539], [5.523, 5.228, 17.6], [8.341, 8.789, 17.916], [10.146, 4.675, 17.469], [0.098, 3.82, 19.851], [6.181, 8.56, 21.726], [5.07, 3.308, 22.019], [6.94, 1.707, 15.709], [4.573, 1.433, 18.234], [6.183, 1.557, 21.733], [0.485, 6.547, 14.916], [10.324, 6.81, 22.008], [1.055, 8.444, 19.437], [8.956, 6.812, 23.478], [6.513, 10.307, 23.544], [7.658, 8.561, 23.111], [8.909, 5.061, 21.524], [4.048, 8.404, 19.054], [1.258, 3.309, 23.546], [8.954, 10.312, 23.488], [3.655, 1.556, 21.539], [0.521, 7.818, 17.637], [9.205, 0.214, 18.213], [10.467, 2.67, 15.232], [7.66, 1.558, 23.115], [10.32, 10.312, 22.012], [3.703, 3.305, 23.495], [6.947, 8.375, 16.413], [6.197, 1.374, 19.334], [6.183, 5.06, 21.725], [6.514, 3.313, 23.54], [1.261, 6.807, 23.541], [0.076, 6.688, 19.905], [8.953, 3.311, 23.481], [9.174, 3.042, 13.724], [3.655, 5.055, 21.539], [3.979, 5.908, 16.6], [0.937, 1.56, 21.73], [6.515, 6.811, 23.539], [5.249, 10.055, 19.949], [7.726, 10.493, 19.738], [1.979, 2.041, 17.133], [2.657, 1.872, 14.108], [1.166, 0.949, 15.474], [2.056, 9.712, 14.89], [3.565, 7.696, 17.201], [7.331, 1.252, 17.612], [2.67, 3.852, 13.298], [4.9, 8.56, 13.678], [9.082, 8.477, 11.623], [2.437, 5.151, 17.742], [7.249, 5.497, 14.936], [1.322, 3.957, 16.347], [4.802, 0.043, 13.482], [0.805, 8.428, 15.72], [5.676, 6.97, 15.223], [6.836, 10.472, 13.348], [9.363, 6.593, 17.98], [7.959, 1.408, 13.987]]}, "structure_after_r2SCAN": {"cell_angstrom": [10.5, 10.5, 29.0], "elements": "O O Si O Si O Si O O O O Si O Si O O Si O O O O O O Si O O O O Si O O O Si Si Si O O Si O O Si O Si O O Si Si O O Si O Si Si O Si Si O O O O O O O O O O O Si O O Si Si O O Hf Hf O O O Hf Hf O O O O Hf Hf O Hf O Hf Hf O O O O O O O Hf Hf O O O O O O O O O Hf Hf O O O Hf Hf O O Hf O Hf O O O O Hf O Hf Hf O Hf Hf O O O O O Hf O Hf O O O O O O In O O O In Mg O O In In O In O Mg In O", "tags": "0000110011101101010100000011000010000101101100111010111101000110010010101112212211121221222121112122111121111221121212222122211122211222121212211111111111111111111", "positions_angstrom": [[2.664, 7.051, 7.67], [5.564, 3.476, 8.142], [6.219, 0.589, 7.172], [2.446, 10.055, 9.082], [5.742, 2.879, 11.616], [7.31, 9.813, 10.314], [6.163, 3.412, 6.641], [1.375, 8.033, 5.638], [6.533, 8.574, 12.531], [7.116, 7.077, 10.412], [5.669, 8.359, 17.803], [8.824, 4.387, 7.459], [2.758, 5.064, 11.549], [9.408, 3.39, 18.401], [7.292, 1.156, 8.284], [0.237, 6.602, 12.248], [5.41, 6.345, 6.148], [3.856, 7.05, 10.08], [6.736, 7.254, 5.839], [0.176, 0.045, 10.237], [0.376, 8.959, 7.889], [8.032, 5.595, 8.139], [9.531, 3.603, 8.7], [0.558, 3.048, 8.722], [3.46, 4.846, 8.72], [6.916, 9.828, 6.437], [6.968, 3.553, 12.37], [6.191, 1.477, 10.861], [0.179, 8.973, 6.291], [4.008, 6.889, 5.454], [3.392, 2.081, 8.742], [5.607, 4.732, 5.824], [10.341, 5.657, 13.515], [7.649, 8.38, 6.629], [3.836, 6.4, 8.598], [9.908, 4.815, 6.319], [5.872, 1.86, 6.175], [7.44, 8.463, 11.23], [5.21, 6.528, 7.746], [1.036, 8.208, 10.375], [10.243, 1.469, 10.878], [7.77, 8.082, 8.24], [3.323, 6.511, 11.501], [9.602, 6.679, 9.782], [9.162, 8.438, 5.992], [3.307, 0.58, 8.12], [8.117, 6.812, 9.156], [10.137, 1.672, 12.446], [8.772, 5.159, 13.572], [0.934, 4.253, 6.213], [4.486, 2.538, 12.66], [4.21, 3.451, 9.006], [7.383, 0.887, 9.91], [6.547, 9.821, 15.134], [0.973, 9.47, 9.339], [4.059, 1.348, 13.77], [0.987, 2.714, 5.592], [4.846, 3.643, 10.491], [1.383, 4.032, 7.743], [1.86, 5.415, 5.58], [4.829, 0.07, 7.868], [0.783, 2.642, 10.273], [8.727, 1.642, 10.329], [2.594, 0.757, 6.665], [7.766, 3.491, 6.66], [0.444, 4.186, 13.177], [0.278, 0.039, 5.784], [2.464, 6.873, 6.05], [3.578, 7.375, 12.739], [0.528, 1.597, 7.973], [10.23, 7.498, 11.037], [1.073, 1.298, 6.443], [8.082, 6.657, 16.008], [2.439, 6.853, 19.462], [6.262, 4.886, 19.154], [2.203, 8.327, 22.92], [0.733, 8.33, 21.526], [7.465, 3.383, 15.224], [8.704, 8.338, 21.319], [2.205, 1.325, 22.919], [6.91, 8.372, 19.49], [10.244, 9.9, 19.557], [5.506, 3.061, 19.734], [1.058, 10.078, 23.34], [7.862, 3.794, 18.606], [2.204, 4.823, 22.917], [10.121, 3.076, 21.804], [2.469, 3.041, 19.452], [7.458, 4.829, 22.904], [3.502, 6.576, 23.289], [4.867, 6.578, 21.814], [2.578, 1.297, 18.589], [3.501, 10.076, 23.294], [9.646, 1.886, 17.931], [7.598, 6.469, 19.108], [9.987, 10.069, 16.256], [8.704, 1.328, 21.322], [2.854, 4.561, 14.962], [0.736, 4.826, 21.521], [4.865, 10.077, 21.816], [1.715, 4.847, 19.523], [4.855, 1.76, 15.124], [2.39, 9.627, 18.826], [5.159, 6.73, 19.735], [3.45, 8.331, 21.334], [5.356, 5.039, 17.384], [8.167, 8.606, 17.728], [10.002, 4.482, 17.302], [-0.098, 3.59, 19.664], [5.98, 8.329, 21.52], [4.868, 3.077, 21.813], [6.727, 1.519, 15.57], [4.397, 1.2, 18.039], [5.982, 1.326, 21.527], [0.378, 6.333, 14.866], [10.123, 6.578, 21.802], [0.885, 8.24, 19.28], [8.755, 6.581, 23.272], [6.312, 10.076, 23.338], [7.457, 8.329, 22.905], [8.708, 4.83, 21.319], [3.867, 8.182, 18.822], [1.057, 3.078, 23.34], [8.753, 10.08, 23.282], [3.454, 1.324, 21.333], [0.326, 7.664, 17.483], [9.037, 0.016, 18.028], [10.256, 2.566, 15.081], [7.459, 1.326, 22.909], [10.119, 10.08, 21.806], [3.502, 3.073, 23.289], [6.802, 8.215, 16.236], [6.004, 1.149, 19.158], [5.982, 4.829, 21.519], [6.312, 3.081, 23.335], [1.06, 6.575, 23.335], [-0.085, 6.46, 19.704], [8.752, 3.079, 23.275], [8.946, 2.942, 13.582], [3.454, 4.824, 21.333], [3.806, 5.724, 16.378], [0.736, 1.329, 21.524], [6.314, 6.58, 23.333], [5.068, 9.805, 19.739], [7.541, 10.274, 19.547], [1.817, 1.828, 16.856], [2.472, 1.737, 13.842], [0.907, 0.803, 15.178], [1.835, 9.571, 14.627], [3.343, 7.51, 16.959], [7.162, 1.05, 17.445], [2.468, 3.722, 13.088], [4.804, 8.469, 13.653], [9.037, 8.44, 11.61], [2.294, 4.953, 17.545], [7.057, 5.334, 14.819], [1.173, 3.78, 16.165], [4.621, -0.061, 13.251], [0.71, 8.267, 15.598], [5.513, 6.834, 15.067], [6.639, 10.393, 13.163], [9.203, 6.387, 17.788], [7.789, 1.257, 13.857]]}, "run_times": ["melt and quench of 2 cells with the learned potential PET-MAD, 64 runs (163 atoms): 2,043 to 5,865 s each on 4 vCPUs (AMD EPYC, Intel Xeon).", "r²SCAN relaxation, 128 runs (163 atoms): 87 to 713 s each on 16 vCPUs (AMD EPYC, Intel Xeon).", "HSE06 single point, 4 runs (163 atoms): 634 to 851 s each on 16 vCPUs (AMD EPYC, Intel Xeon)."]}